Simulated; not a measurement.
{"series": "X–H + H₂O → X–OH + H₂ (X is the site's own atom), at the dangling bond that H106 leaves in a stack of SiO₂ on Si(001) (model 3), and in stacks of the same bonding, by the channel's share of Ge", "what_changes": "the channel's share of Ge", "about": "These values are gathered from the members' own records, and the series may have further members that aren't given here. A pair of members is compared in the methods that have both. The methods disagree on it if two put it in opposite orders, each by more than any stated margin, and it's otherwise too close to tell if one is within that margin. Signs are counted likewise. A percentage is null where the mean size is within the margin. Agreement between methods doesn't show that they're right.", "quantities": [{"quantity": "the barrier from the start, in eV", "methods_and_checks": [{"for": ["0%: a dangling bond on Si, backed by three Si (a centre of the Pb family), with Si"], "about": "Plane-wave PAW DFT, with waves that fade out about a cutoff of 510 eV and end at 561, the one k-point (¼, ¼, ¼) and 0.01 eV of Gaussian smearing. A learned potential proposed each route, and r²SCAN and HSE06 each relaxed its ends and its elastic band, unless a member's note says otherwise. The other hybrids are single points on HSE06's path, and the other functionals on r²SCAN's. Each member has its own lowest route, so the partner atoms can differ, as well as what the series changes. A route has a start and an end. Each is this route's own local minimum, with the reactants or the products side by side, and their lowest form can lie well under it. Against 10 measured activation energies of H₂'s reaction with dangling bonds and of the H's loss, with zero-point terms, HSE06 was 0.35 eV off on average (16% of their size). That missed our marks, but beat predicting no change between like cases. The others' mean misses were: HISS 0.36 eV (17%), r²SCAN 0.39 eV (18%). At the Si and Ge of a channel, its barriers counted from H₂ in the gas were on average 0.33 eV too low (21%), and its energies to free an H atom 0.48 eV too high (18%). Some of the measured barriers count from H₂ dissolved in the oxide, which could move that first error by 0.1 eV (6%) either way. Those are all in Si, SiGe, SiC or SiO₂, and no other material's, passivant's or step's energy was checked. On SiO₂ on Si(001) (model 3): The disorder of so small a cell leaves a built-in field of about 0.5 V/nm in the film, in HSE06, which shifts its levels with depth."}, {"for": ["25%: a dangling bond on Si, backed by two Si and one Ge (a centre of the Pb family), with Si₀.₇₅Ge₀.₂₅"], "about": "Plane-wave PAW DFT, with waves that fade out about a cutoff of 510 eV and end at 561, the one k-point (¼, ¼, ¼) and 0.01 eV of Gaussian smearing. A learned potential proposed each route, and r²SCAN and HSE06 each relaxed its ends and its elastic band, unless a member's note says otherwise. The other hybrids are single points on HSE06's path, and the other functionals on r²SCAN's. Each member has its own lowest route, so the partner atoms can differ, as well as what the series changes. A route has a start and an end. Each is this route's own local minimum, with the reactants or the products side by side, and their lowest form can lie well under it. Against 10 measured activation energies of H₂'s reaction with dangling bonds and of the H's loss, with zero-point terms, HSE06 was 0.35 eV off on average (16% of their size). That missed our marks, but beat predicting no change between like cases. The others' mean misses were: HISS 0.36 eV (17%), r²SCAN 0.39 eV (18%). At the Si and Ge of a channel, its barriers counted from H₂ in the gas were on average 0.33 eV too low (21%), and its energies to free an H atom 0.48 eV too high (18%). Some of the measured barriers count from H₂ dissolved in the oxide, which could move that first error by 0.1 eV (6%) either way. Those are all in Si, SiGe, SiC or SiO₂, and no other material's, passivant's or step's energy was checked. On SiO₂ on strained Si₀.₇₅Ge₀.₂₅(001): The disorder of so small a cell leaves a built-in field of about 0.5 V/nm in the film, in HSE06, which shifts its levels with depth. The alloy's order has two planes of pure Si and two of half Ge in turn, which a trend with depth will follow. The three planes beside interface 2 have no Ge."}, {"for": ["50%: a dangling bond on Si, backed by two Si and one Ge (a centre of the Pb family), with Si₀.₅Ge₀.₅"], "about": "Plane-wave PAW DFT, with waves that fade out about a cutoff of 510 eV and end at 561, the one k-point (¼, ¼, ¼) and 0.01 eV of Gaussian smearing. A learned potential proposed each route, and r²SCAN and HSE06 each relaxed its ends and its elastic band, unless a member's note says otherwise. The other hybrids are single points on HSE06's path, and the other functionals on r²SCAN's. Each member has its own lowest route, so the partner atoms can differ, as well as what the series changes. A route has a start and an end. Each is this route's own local minimum, with the reactants or the products side by side, and their lowest form can lie well under it. Against 10 measured activation energies of H₂'s reaction with dangling bonds and of the H's loss, with zero-point terms, HSE06 was 0.35 eV off on average (16% of their size). That missed our marks, but beat predicting no change between like cases. The others' mean misses were: HISS 0.36 eV (17%), r²SCAN 0.39 eV (18%). At the Si and Ge of a channel, its barriers counted from H₂ in the gas were on average 0.33 eV too low (21%), and its energies to free an H atom 0.48 eV too high (18%). Some of the measured barriers count from H₂ dissolved in the oxide, which could move that first error by 0.1 eV (6%) either way. Those are all in Si, SiGe, SiC or SiO₂, and no other material's, passivant's or step's energy was checked. On SiO₂ on strained Si₀.₅Ge₀.₅(001): The disorder of so small a cell leaves a built-in field of about 0.5 V/nm in the film, in HSE06, which shifts its levels with depth."}], "members": [{"member": "0%: a dangling bond on Si, backed by three Si (a centre of the Pb family), with Si", "note": "In r²SCAN another route's start, with the reactants placed otherwise, lies 0.31 eV under this one's, so the barrier from there is that much higher.", "HSE06": 1.29, "HISS": 1.47, "r²SCAN": 1.27, "r²SCAN+rVV10": 1.27, "RPBE": 1.11}, {"member": "25%: a dangling bond on Si, backed by two Si and one Ge (a centre of the Pb family), with Si₀.₇₅Ge₀.₂₅", "note": "In HSE06 and r²SCAN the program warned that an end may lie above its minimum, which would make the barrier from it too low. In r²SCAN another route's start, with the reactants placed otherwise, lies 0.27 eV under this one's, so the barrier from there is that much higher.", "HSE06": 1.42, "HISS": 1.6, "r²SCAN": 1.39, "r²SCAN+rVV10": 1.39, "RPBE": 1.26}, {"member": "50%: a dangling bond on Si, backed by two Si and one Ge (a centre of the Pb family), with Si₀.₅Ge₀.₅", "note": "In r²SCAN another route's start, with the reactants placed otherwise, lies 0.26 eV under this one's, so the barrier from there is that much higher.", "HSE06": 1.41, "HISS": 1.59, "r²SCAN": 1.38, "r²SCAN+rVV10": 1.38, "RPBE": 1.24}], "agreement": {"margin": 0.05, "all methods": {"on_each_member's_sign": {"agree": 3, "disagree": 0}, "on_each_pair's_order": {"agree": 2, "disagree": 0, "too_close_to_tell": 1}}, "HISS against HSE06": {"on_each_member's_sign": {"agree": 3, "disagree": 0}, "on_each_pair's_order": {"agree": 2, "disagree": 0, "too_close_to_tell": 1}, "mean_difference": 0.18, "mean_absolute_difference_as_percent_of_the_mean_size": 13.1, "mean_absolute_difference_in_changes_between_members_as_percent_of_their_mean_size": 0.0}, "r²SCAN against HSE06": {"on_each_member's_sign": {"agree": 3, "disagree": 0}, "on_each_pair's_order": {"agree": 2, "disagree": 0, "too_close_to_tell": 1}, "mean_difference": -0.0267, "mean_absolute_difference_as_percent_of_the_mean_size": 1.9, "mean_absolute_difference_in_changes_between_members_as_percent_of_their_mean_size": 7.7}, "r²SCAN+rVV10 against HSE06": {"on_each_member's_sign": {"agree": 3, "disagree": 0}, "on_each_pair's_order": {"agree": 2, "disagree": 0, "too_close_to_tell": 1}, "mean_difference": -0.0267, "mean_absolute_difference_as_percent_of_the_mean_size": 1.9, "mean_absolute_difference_in_changes_between_members_as_percent_of_their_mean_size": 7.7}, "RPBE against HSE06": {"on_each_member's_sign": {"agree": 3, "disagree": 0}, "on_each_pair's_order": {"agree": 2, "disagree": 0, "too_close_to_tell": 1}, "mean_difference": -0.17, "mean_absolute_difference_as_percent_of_the_mean_size": 12.4, "mean_absolute_difference_in_changes_between_members_as_percent_of_their_mean_size": 15.4}}}, {"quantity": "the reverse barrier, in eV", "methods_and_checks": [{"for": ["0%: a dangling bond on Si, backed by three Si (a centre of the Pb family), with Si"], "about": "Plane-wave PAW DFT, with waves that fade out about a cutoff of 510 eV and end at 561, the one k-point (¼, ¼, ¼) and 0.01 eV of Gaussian smearing. A learned potential proposed each route, and r²SCAN and HSE06 each relaxed its ends and its elastic band, unless a member's note says otherwise. The other hybrids are single points on HSE06's path, and the other functionals on r²SCAN's. Each member has its own lowest route, so the partner atoms can differ, as well as what the series changes. A route has a start and an end. Each is this route's own local minimum, with the reactants or the products side by side, and their lowest form can lie well under it. Against 10 measured activation energies of H₂'s reaction with dangling bonds and of the H's loss, with zero-point terms, HSE06 was 0.35 eV off on average (16% of their size). That missed our marks, but beat predicting no change between like cases. The others' mean misses were: HISS 0.36 eV (17%), r²SCAN 0.39 eV (18%). At the Si and Ge of a channel, its barriers counted from H₂ in the gas were on average 0.33 eV too low (21%), and its energies to free an H atom 0.48 eV too high (18%). Some of the measured barriers count from H₂ dissolved in the oxide, which could move that first error by 0.1 eV (6%) either way. Those are all in Si, SiGe, SiC or SiO₂, and no other material's, passivant's or step's energy was checked. On SiO₂ on Si(001) (model 3): The disorder of so small a cell leaves a built-in field of about 0.5 V/nm in the film, in HSE06, which shifts its levels with depth."}, {"for": ["25%: a dangling bond on Si, backed by two Si and one Ge (a centre of the Pb family), with Si₀.₇₅Ge₀.₂₅"], "about": "Plane-wave PAW DFT, with waves that fade out about a cutoff of 510 eV and end at 561, the one k-point (¼, ¼, ¼) and 0.01 eV of Gaussian smearing. A learned potential proposed each route, and r²SCAN and HSE06 each relaxed its ends and its elastic band, unless a member's note says otherwise. The other hybrids are single points on HSE06's path, and the other functionals on r²SCAN's. Each member has its own lowest route, so the partner atoms can differ, as well as what the series changes. A route has a start and an end. Each is this route's own local minimum, with the reactants or the products side by side, and their lowest form can lie well under it. Against 10 measured activation energies of H₂'s reaction with dangling bonds and of the H's loss, with zero-point terms, HSE06 was 0.35 eV off on average (16% of their size). That missed our marks, but beat predicting no change between like cases. The others' mean misses were: HISS 0.36 eV (17%), r²SCAN 0.39 eV (18%). At the Si and Ge of a channel, its barriers counted from H₂ in the gas were on average 0.33 eV too low (21%), and its energies to free an H atom 0.48 eV too high (18%). Some of the measured barriers count from H₂ dissolved in the oxide, which could move that first error by 0.1 eV (6%) either way. Those are all in Si, SiGe, SiC or SiO₂, and no other material's, passivant's or step's energy was checked. On SiO₂ on strained Si₀.₇₅Ge₀.₂₅(001): The disorder of so small a cell leaves a built-in field of about 0.5 V/nm in the film, in HSE06, which shifts its levels with depth. The alloy's order has two planes of pure Si and two of half Ge in turn, which a trend with depth will follow. The three planes beside interface 2 have no Ge."}, {"for": ["50%: a dangling bond on Si, backed by two Si and one Ge (a centre of the Pb family), with Si₀.₅Ge₀.₅"], "about": "Plane-wave PAW DFT, with waves that fade out about a cutoff of 510 eV and end at 561, the one k-point (¼, ¼, ¼) and 0.01 eV of Gaussian smearing. A learned potential proposed each route, and r²SCAN and HSE06 each relaxed its ends and its elastic band, unless a member's note says otherwise. The other hybrids are single points on HSE06's path, and the other functionals on r²SCAN's. Each member has its own lowest route, so the partner atoms can differ, as well as what the series changes. A route has a start and an end. Each is this route's own local minimum, with the reactants or the products side by side, and their lowest form can lie well under it. Against 10 measured activation energies of H₂'s reaction with dangling bonds and of the H's loss, with zero-point terms, HSE06 was 0.35 eV off on average (16% of their size). That missed our marks, but beat predicting no change between like cases. The others' mean misses were: HISS 0.36 eV (17%), r²SCAN 0.39 eV (18%). At the Si and Ge of a channel, its barriers counted from H₂ in the gas were on average 0.33 eV too low (21%), and its energies to free an H atom 0.48 eV too high (18%). Some of the measured barriers count from H₂ dissolved in the oxide, which could move that first error by 0.1 eV (6%) either way. Those are all in Si, SiGe, SiC or SiO₂, and no other material's, passivant's or step's energy was checked. On SiO₂ on strained Si₀.₅Ge₀.₅(001): The disorder of so small a cell leaves a built-in field of about 0.5 V/nm in the film, in HSE06, which shifts its levels with depth."}], "members": [{"member": "0%: a dangling bond on Si, backed by three Si (a centre of the Pb family), with Si", "note": "In r²SCAN another route's start, with the reactants placed otherwise, lies 0.31 eV under this one's, so the barrier from there is that much higher.", "HSE06": 1.76, "HISS": 1.94, "r²SCAN": 1.79, "r²SCAN+rVV10": 1.78, "RPBE": 1.69}, {"member": "25%: a dangling bond on Si, backed by two Si and one Ge (a centre of the Pb family), with Si₀.₇₅Ge₀.₂₅", "note": "In HSE06 and r²SCAN the program warned that an end may lie above its minimum, which would make the barrier from it too low. In r²SCAN another route's start, with the reactants placed otherwise, lies 0.27 eV under this one's, so the barrier from there is that much higher.", "HSE06": 1.79, "HISS": 1.97, "r²SCAN": 1.81, "r²SCAN+rVV10": 1.8, "RPBE": 1.72}, {"member": "50%: a dangling bond on Si, backed by two Si and one Ge (a centre of the Pb family), with Si₀.₅Ge₀.₅", "note": "In r²SCAN another route's start, with the reactants placed otherwise, lies 0.26 eV under this one's, so the barrier from there is that much higher.", "HSE06": 1.82, "HISS": 2.02, "r²SCAN": 1.85, "r²SCAN+rVV10": 1.83, "RPBE": 1.74}], "agreement": {"margin": 0.05, "all methods": {"on_each_member's_sign": {"agree": 3, "disagree": 0}, "on_each_pair's_order": {"agree": 0, "disagree": 0, "too_close_to_tell": 3}}, "HISS against HSE06": {"on_each_member's_sign": {"agree": 3, "disagree": 0}, "on_each_pair's_order": {"agree": 1, "disagree": 0, "too_close_to_tell": 2}, "mean_difference": 0.187, "mean_absolute_difference_as_percent_of_the_mean_size": 10.4, "mean_absolute_difference_in_changes_between_members_as_percent_of_their_mean_size": null}, "r²SCAN against HSE06": {"on_each_member's_sign": {"agree": 3, "disagree": 0}, "on_each_pair's_order": {"agree": 1, "disagree": 0, "too_close_to_tell": 2}, "mean_difference": 0.0267, "mean_absolute_difference_as_percent_of_the_mean_size": 1.5, "mean_absolute_difference_in_changes_between_members_as_percent_of_their_mean_size": null}, "r²SCAN+rVV10 against HSE06": {"on_each_member's_sign": {"agree": 3, "disagree": 0}, "on_each_pair's_order": {"agree": 0, "disagree": 0, "too_close_to_tell": 3}, "mean_difference": 0.0133, "mean_absolute_difference_as_percent_of_the_mean_size": 0.7, "mean_absolute_difference_in_changes_between_members_as_percent_of_their_mean_size": null}, "RPBE against HSE06": {"on_each_member's_sign": {"agree": 3, "disagree": 0}, "on_each_pair's_order": {"agree": 0, "disagree": 0, "too_close_to_tell": 3}, "mean_difference": -0.0733, "mean_absolute_difference_as_percent_of_the_mean_size": 4.1, "mean_absolute_difference_in_changes_between_members_as_percent_of_their_mean_size": null}}}, {"quantity": "the reaction energy, in eV", "methods_and_checks": [{"for": ["0%: a dangling bond on Si, backed by three Si (a centre of the Pb family), with Si"], "about": "Plane-wave PAW DFT, with waves that fade out about a cutoff of 510 eV and end at 561, the one k-point (¼, ¼, ¼) and 0.01 eV of Gaussian smearing. A learned potential proposed each route, and r²SCAN and HSE06 each relaxed its ends and its elastic band, unless a member's note says otherwise. The other hybrids are single points on HSE06's path, and the other functionals on r²SCAN's. Each member has its own lowest route, so the partner atoms can differ, as well as what the series changes. A route has a start and an end. Each is this route's own local minimum, with the reactants or the products side by side, and their lowest form can lie well under it. Against 10 measured activation energies of H₂'s reaction with dangling bonds and of the H's loss, with zero-point terms, HSE06 was 0.35 eV off on average (16% of their size). That missed our marks, but beat predicting no change between like cases. The others' mean misses were: HISS 0.36 eV (17%), r²SCAN 0.39 eV (18%). At the Si and Ge of a channel, its barriers counted from H₂ in the gas were on average 0.33 eV too low (21%), and its energies to free an H atom 0.48 eV too high (18%). Some of the measured barriers count from H₂ dissolved in the oxide, which could move that first error by 0.1 eV (6%) either way. Those are all in Si, SiGe, SiC or SiO₂, and no other material's, passivant's or step's energy was checked. On SiO₂ on Si(001) (model 3): The disorder of so small a cell leaves a built-in field of about 0.5 V/nm in the film, in HSE06, which shifts its levels with depth."}, {"for": ["25%: a dangling bond on Si, backed by two Si and one Ge (a centre of the Pb family), with Si₀.₇₅Ge₀.₂₅"], "about": "Plane-wave PAW DFT, with waves that fade out about a cutoff of 510 eV and end at 561, the one k-point (¼, ¼, ¼) and 0.01 eV of Gaussian smearing. A learned potential proposed each route, and r²SCAN and HSE06 each relaxed its ends and its elastic band, unless a member's note says otherwise. The other hybrids are single points on HSE06's path, and the other functionals on r²SCAN's. Each member has its own lowest route, so the partner atoms can differ, as well as what the series changes. A route has a start and an end. Each is this route's own local minimum, with the reactants or the products side by side, and their lowest form can lie well under it. Against 10 measured activation energies of H₂'s reaction with dangling bonds and of the H's loss, with zero-point terms, HSE06 was 0.35 eV off on average (16% of their size). That missed our marks, but beat predicting no change between like cases. The others' mean misses were: HISS 0.36 eV (17%), r²SCAN 0.39 eV (18%). At the Si and Ge of a channel, its barriers counted from H₂ in the gas were on average 0.33 eV too low (21%), and its energies to free an H atom 0.48 eV too high (18%). Some of the measured barriers count from H₂ dissolved in the oxide, which could move that first error by 0.1 eV (6%) either way. Those are all in Si, SiGe, SiC or SiO₂, and no other material's, passivant's or step's energy was checked. On SiO₂ on strained Si₀.₇₅Ge₀.₂₅(001): The disorder of so small a cell leaves a built-in field of about 0.5 V/nm in the film, in HSE06, which shifts its levels with depth. The alloy's order has two planes of pure Si and two of half Ge in turn, which a trend with depth will follow. The three planes beside interface 2 have no Ge."}, {"for": ["50%: a dangling bond on Si, backed by two Si and one Ge (a centre of the Pb family), with Si₀.₅Ge₀.₅"], "about": "Plane-wave PAW DFT, with waves that fade out about a cutoff of 510 eV and end at 561, the one k-point (¼, ¼, ¼) and 0.01 eV of Gaussian smearing. A learned potential proposed each route, and r²SCAN and HSE06 each relaxed its ends and its elastic band, unless a member's note says otherwise. The other hybrids are single points on HSE06's path, and the other functionals on r²SCAN's. Each member has its own lowest route, so the partner atoms can differ, as well as what the series changes. A route has a start and an end. Each is this route's own local minimum, with the reactants or the products side by side, and their lowest form can lie well under it. Against 10 measured activation energies of H₂'s reaction with dangling bonds and of the H's loss, with zero-point terms, HSE06 was 0.35 eV off on average (16% of their size). That missed our marks, but beat predicting no change between like cases. The others' mean misses were: HISS 0.36 eV (17%), r²SCAN 0.39 eV (18%). At the Si and Ge of a channel, its barriers counted from H₂ in the gas were on average 0.33 eV too low (21%), and its energies to free an H atom 0.48 eV too high (18%). Some of the measured barriers count from H₂ dissolved in the oxide, which could move that first error by 0.1 eV (6%) either way. Those are all in Si, SiGe, SiC or SiO₂, and no other material's, passivant's or step's energy was checked. On SiO₂ on strained Si₀.₅Ge₀.₅(001): The disorder of so small a cell leaves a built-in field of about 0.5 V/nm in the film, in HSE06, which shifts its levels with depth."}], "members": [{"member": "0%: a dangling bond on Si, backed by three Si (a centre of the Pb family), with Si", "note": "In r²SCAN another route's start, with the reactants placed otherwise, lies 0.31 eV under this one's, so the barrier from there is that much higher.", "HSE06": -0.47, "HISS": -0.47, "r²SCAN": -0.52, "r²SCAN+rVV10": -0.51, "RPBE": -0.58}, {"member": "25%: a dangling bond on Si, backed by two Si and one Ge (a centre of the Pb family), with Si₀.₇₅Ge₀.₂₅", "note": "In HSE06 and r²SCAN the program warned that an end may lie above its minimum, which would make the barrier from it too low. In r²SCAN another route's start, with the reactants placed otherwise, lies 0.27 eV under this one's, so the barrier from there is that much higher.", "HSE06": -0.37, "HISS": -0.37, "r²SCAN": -0.42, "r²SCAN+rVV10": -0.41, "RPBE": -0.47}, {"member": "50%: a dangling bond on Si, backed by two Si and one Ge (a centre of the Pb family), with Si₀.₅Ge₀.₅", "note": "In r²SCAN another route's start, with the reactants placed otherwise, lies 0.26 eV under this one's, so the barrier from there is that much higher.", "HSE06": -0.41, "HISS": -0.43, "r²SCAN": -0.47, "r²SCAN+rVV10": -0.46, "RPBE": -0.5}], "agreement": {"margin": 0.05, "all methods": {"on_each_member's_sign": {"agree": 3, "disagree": 0}, "on_each_pair's_order": {"agree": 1, "disagree": 0, "too_close_to_tell": 2}}, "HISS against HSE06": {"on_each_member's_sign": {"agree": 3, "disagree": 0}, "on_each_pair's_order": {"agree": 1, "disagree": 0, "too_close_to_tell": 2}, "mean_difference": -0.00667, "mean_absolute_difference_as_percent_of_the_mean_size": 1.6, "mean_absolute_difference_in_changes_between_members_as_percent_of_their_mean_size": 20.0}, "r²SCAN against HSE06": {"on_each_member's_sign": {"agree": 3, "disagree": 0}, "on_each_pair's_order": {"agree": 1, "disagree": 0, "too_close_to_tell": 2}, "mean_difference": -0.0533, "mean_absolute_difference_as_percent_of_the_mean_size": 12.8, "mean_absolute_difference_in_changes_between_members_as_percent_of_their_mean_size": 10.0}, "r²SCAN+rVV10 against HSE06": {"on_each_member's_sign": {"agree": 3, "disagree": 0}, "on_each_pair's_order": {"agree": 1, "disagree": 0, "too_close_to_tell": 2}, "mean_difference": -0.0433, "mean_absolute_difference_as_percent_of_the_mean_size": 10.4, "mean_absolute_difference_in_changes_between_members_as_percent_of_their_mean_size": 10.0}, "RPBE against HSE06": {"on_each_member's_sign": {"agree": 3, "disagree": 0}, "on_each_pair's_order": {"agree": 2, "disagree": 0, "too_close_to_tell": 1}, "mean_difference": -0.1, "mean_absolute_difference_as_percent_of_the_mean_size": 24.0, "mean_absolute_difference_in_changes_between_members_as_percent_of_their_mean_size": 20.0}}}, {"quantity": "the top's height over the separated reactants, with the site neutral, any molecule in the gas and any carrier at the band edge of the material that each member names, in eV", "methods_and_checks": [{"for": ["0%: a dangling bond on Si, backed by three Si (a centre of the Pb family), with Si"], "about": "Plane-wave PAW DFT, with waves that fade out about a cutoff of 510 eV and end at 561, the one k-point (¼, ¼, ¼) and 0.01 eV of Gaussian smearing. A learned potential proposed each route, and r²SCAN and HSE06 each relaxed its ends and its elastic band, unless a member's note says otherwise. The other hybrids are single points on HSE06's path, and the other functionals on r²SCAN's. Each member has its own lowest route, so the partner atoms can differ, as well as what the series changes. A route has a start and an end. Each is this route's own local minimum, with the reactants or the products side by side, and their lowest form can lie well under it. Against 10 measured activation energies of H₂'s reaction with dangling bonds and of the H's loss, with zero-point terms, HSE06 was 0.35 eV off on average (16% of their size). That missed our marks, but beat predicting no change between like cases. The others' mean misses were: HISS 0.36 eV (17%), r²SCAN 0.39 eV (18%). At the Si and Ge of a channel, its barriers counted from H₂ in the gas were on average 0.33 eV too low (21%), and its energies to free an H atom 0.48 eV too high (18%). Some of the measured barriers count from H₂ dissolved in the oxide, which could move that first error by 0.1 eV (6%) either way. Those are all in Si, SiGe, SiC or SiO₂, and no other material's, passivant's or step's energy was checked. On SiO₂ on Si(001) (model 3): The disorder of so small a cell leaves a built-in field of about 0.5 V/nm in the film, in HSE06, which shifts its levels with depth."}, {"for": ["25%: a dangling bond on Si, backed by two Si and one Ge (a centre of the Pb family), with Si₀.₇₅Ge₀.₂₅"], "about": "Plane-wave PAW DFT, with waves that fade out about a cutoff of 510 eV and end at 561, the one k-point (¼, ¼, ¼) and 0.01 eV of Gaussian smearing. A learned potential proposed each route, and r²SCAN and HSE06 each relaxed its ends and its elastic band, unless a member's note says otherwise. The other hybrids are single points on HSE06's path, and the other functionals on r²SCAN's. Each member has its own lowest route, so the partner atoms can differ, as well as what the series changes. A route has a start and an end. Each is this route's own local minimum, with the reactants or the products side by side, and their lowest form can lie well under it. Against 10 measured activation energies of H₂'s reaction with dangling bonds and of the H's loss, with zero-point terms, HSE06 was 0.35 eV off on average (16% of their size). That missed our marks, but beat predicting no change between like cases. The others' mean misses were: HISS 0.36 eV (17%), r²SCAN 0.39 eV (18%). At the Si and Ge of a channel, its barriers counted from H₂ in the gas were on average 0.33 eV too low (21%), and its energies to free an H atom 0.48 eV too high (18%). Some of the measured barriers count from H₂ dissolved in the oxide, which could move that first error by 0.1 eV (6%) either way. Those are all in Si, SiGe, SiC or SiO₂, and no other material's, passivant's or step's energy was checked. On SiO₂ on strained Si₀.₇₅Ge₀.₂₅(001): The disorder of so small a cell leaves a built-in field of about 0.5 V/nm in the film, in HSE06, which shifts its levels with depth. The alloy's order has two planes of pure Si and two of half Ge in turn, which a trend with depth will follow. The three planes beside interface 2 have no Ge."}, {"for": ["50%: a dangling bond on Si, backed by two Si and one Ge (a centre of the Pb family), with Si₀.₅Ge₀.₅"], "about": "Plane-wave PAW DFT, with waves that fade out about a cutoff of 510 eV and end at 561, the one k-point (¼, ¼, ¼) and 0.01 eV of Gaussian smearing. A learned potential proposed each route, and r²SCAN and HSE06 each relaxed its ends and its elastic band, unless a member's note says otherwise. The other hybrids are single points on HSE06's path, and the other functionals on r²SCAN's. Each member has its own lowest route, so the partner atoms can differ, as well as what the series changes. A route has a start and an end. Each is this route's own local minimum, with the reactants or the products side by side, and their lowest form can lie well under it. Against 10 measured activation energies of H₂'s reaction with dangling bonds and of the H's loss, with zero-point terms, HSE06 was 0.35 eV off on average (16% of their size). That missed our marks, but beat predicting no change between like cases. The others' mean misses were: HISS 0.36 eV (17%), r²SCAN 0.39 eV (18%). At the Si and Ge of a channel, its barriers counted from H₂ in the gas were on average 0.33 eV too low (21%), and its energies to free an H atom 0.48 eV too high (18%). Some of the measured barriers count from H₂ dissolved in the oxide, which could move that first error by 0.1 eV (6%) either way. Those are all in Si, SiGe, SiC or SiO₂, and no other material's, passivant's or step's energy was checked. On SiO₂ on strained Si₀.₅Ge₀.₅(001): The disorder of so small a cell leaves a built-in field of about 0.5 V/nm in the film, in HSE06, which shifts its levels with depth."}], "members": [{"member": "0%: a dangling bond on Si, backed by three Si (a centre of the Pb family), with Si", "note": "In r²SCAN another route's start, with the reactants placed otherwise, lies 0.31 eV under this one's, so the barrier from there is that much higher.", "HSE06": 1.57, "HISS": 1.68, "r²SCAN": 1.31, "r²SCAN+rVV10": 1.1, "RPBE": 1.85}, {"member": "25%: a dangling bond on Si, backed by two Si and one Ge (a centre of the Pb family), with Si₀.₇₅Ge₀.₂₅", "note": "In HSE06 and r²SCAN the program warned that an end may lie above its minimum, which would make the barrier from it too low. In r²SCAN another route's start, with the reactants placed otherwise, lies 0.27 eV under this one's, so the barrier from there is that much higher.", "HSE06": 1.65, "HISS": 1.77, "r²SCAN": 1.38, "r²SCAN+rVV10": 1.17, "RPBE": 1.93}, {"member": "50%: a dangling bond on Si, backed by two Si and one Ge (a centre of the Pb family), with Si₀.₅Ge₀.₅", "note": "In r²SCAN another route's start, with the reactants placed otherwise, lies 0.26 eV under this one's, so the barrier from there is that much higher.", "HSE06": 1.64, "HISS": 1.75, "r²SCAN": 1.36, "r²SCAN+rVV10": 1.15, "RPBE": 1.9}], "agreement": {"margin": 0.05, "all methods": {"on_each_member's_sign": {"agree": 3, "disagree": 0}, "on_each_pair's_order": {"agree": 1, "disagree": 0, "too_close_to_tell": 2}}, "HISS against HSE06": {"on_each_member's_sign": {"agree": 3, "disagree": 0}, "on_each_pair's_order": {"agree": 2, "disagree": 0, "too_close_to_tell": 1}, "mean_difference": 0.113, "mean_absolute_difference_as_percent_of_the_mean_size": 7.0, "mean_absolute_difference_in_changes_between_members_as_percent_of_their_mean_size": 12.5}, "r²SCAN against HSE06": {"on_each_member's_sign": {"agree": 3, "disagree": 0}, "on_each_pair's_order": {"agree": 1, "disagree": 0, "too_close_to_tell": 2}, "mean_difference": -0.27, "mean_absolute_difference_as_percent_of_the_mean_size": 16.7, "mean_absolute_difference_in_changes_between_members_as_percent_of_their_mean_size": 25.0}, "r²SCAN+rVV10 against HSE06": {"on_each_member's_sign": {"agree": 3, "disagree": 0}, "on_each_pair's_order": {"agree": 1, "disagree": 0, "too_close_to_tell": 2}, "mean_difference": -0.48, "mean_absolute_difference_as_percent_of_the_mean_size": 29.6, "mean_absolute_difference_in_changes_between_members_as_percent_of_their_mean_size": 25.0}, "RPBE against HSE06": {"on_each_member's_sign": {"agree": 3, "disagree": 0}, "on_each_pair's_order": {"agree": 1, "disagree": 0, "too_close_to_tell": 2}, "mean_difference": 0.273, "mean_absolute_difference_as_percent_of_the_mean_size": 16.9, "mean_absolute_difference_in_changes_between_members_as_percent_of_their_mean_size": 25.0}}}]}